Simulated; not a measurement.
{"formula": "Tl2PbCl2F2", "space_group": "I4/mmm", "property": "refractive index and optical absorption", "method": {"name": "r²SCAN+rVV10 by independent particles, moved to HSE06's gap, without excitons, local fields, phonons or spin–orbit coupling", "program": "dft", "known_error": "In our tests on 54 crystals with direct gaps over 1.2 eV, it missed the refractive index measured below the gap by 3% on average, while Abbe numbers were about a quarter too high, and absorption near the edge was often only half the measured."}, "notes": ["If p, d or f levels of Tl and Pb form a band edge, spin–orbit coupling mixes them, which can shrink the spread between polarisations.", "The onsets share the error of HSE06's gap. In our tests on ten halides of Tl or Pb, HSE06 without spin–orbit coupling missed the measured gap by 0.3 eV on average, either way.", "In our tests on five halides of Tl or Pb, HSE06's gap with the coupling was 0.4 to 1.0 eV narrower than the measured one.", "Coordinates of k are in the reciprocal axes of the conventional cell.", "The remaining notes are on the crystal's structure and ground state.", "Without spin–orbit coupling, the gap in r²SCAN+rVV10 of a halide of Tl or Pb is typically about 10% too narrow.", "With spin–orbit coupling a gap in r²SCAN+rVV10 is usually too narrow, so it needn't be nearer the real one than the gap without."], "caution": "Some of these results are doubtful; see the notes after them.", "structure": {"cell": {"a": 4.72, "c": 16.18}, "sites": [["Tl", "4e", 0, 0, 0.3648], ["Pb", "2a", 0, 0, 0], ["Cl", "4e", 0, 0, 0.1792], ["F", "4c", 0, 0.5, 0]], "relaxed_in": "r²SCAN+rVV10", "starting_structure": "a calculated one from the Alexandria database"}, "values": {"refractive_index_at_long_wavelengths": 2.02, "electronic_permittivity": 4.09, "refractive_index_at_589_nm": 2.1, "refractive_index_at_589_nm_by_polarisation": {"across c": 2.04, "along c": 2.22}, "birefringence_at_long_wavelengths": 0.153, "birefringence_at_589_nm": 0.18, "abbe_number": 18, "onset_of_direct_absorption_at_1_per_μm_eV": 3.67, "onset_above_band_gap_eV": 0.21, "onset_of_direct_absorption_at_10_per_μm_eV": 4.2, "direct_absorption_at_589_nm_per_μm": 0, "efficiency_of_an_ideal_solar_cell_0.5_μm_thick_by_direct_absorption_percent": 0.6}, "ground_state": {"method": "r²SCAN+rVV10", "program": "dft", "energy_above_hull_meV_per_atom": 85, "magnetic_order": "none"}, "notes_on_the_results": {"notes": ["Every transition is moved up by 0.62 eV, which makes the least direct gap 3.66 eV, as in HSE06. The band gap in HSE06 is 3.46 eV, and without phonons nothing is absorbed between the two.", "The transition across r²SCAN+rVV10's least direct gap, at the zone-boundary point k = (0.5, 0.5, 0), is allowed: its Kane energy 2|p|²/m is 1.87 eV, as a mean over polarisations (2.8 across c and 0.00 along c).", "Some polarisation reaches 1 per μm at 3.66 eV, and at 3.84 eV all of them do, a spread of 0.17 eV. By axis, it is first reached at 3.66 eV across c and 3.84 eV along c.", "Up to 11 eV, the mean ε₂, smoothed by 0.1 eV, has peaks of 6.8 at 6.2 eV, 7.2 at 6.9 eV and 3.3 at 9.0 eV.", "Spin–orbit coupling, which is left out, narrows the least direct gap by 0.54 eV, and may move the onsets by as much. A solar cell's efficiency could be far from this one."]}, "run_times": {"this_property": ["HSE06 single point with band energies (7 atoms, 75 k-points, bands at 4 k-points): 27 s on 16 vCPUs (Intel Xeon).", "r²SCAN+rVV10 single point with independent-particle optics (7 atoms, 100 k-points, 50-point k-mesh for the optics, 68 bands, k·p interpolation between the k-points): 66 s on 4 vCPUs (Intel Xeon).", "r²SCAN+rVV10 single point with independent-particle optics (7 atoms, 100 k-points, 1 k-point for the optics, 15 empty bands): 28 s on 4 vCPUs (Intel Xeon).", "Together these used 13 vCPU-minutes."]}}